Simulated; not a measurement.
{"material": "amorphous C₄₄H₂₅Si₁₉N₁₂ at 2.730 g/cm³", "family": "covalent amorphous films", "design": {"base": "C", "second": "H", "second_percent": 25, "third": "Si", "third_percent": 19, "fourth": "N", "fourth_percent": 12, "packing": 102}, "nominal_atomic_percent": {"C": 44.0, "H": 25.0, "N": 12.0, "Si": 19.0}, "method": "One cell of this glass, which learned potentials quenched from the melt and DFT then relaxed. One cell's values scatter about the glass's. Springs hindered gas molecules from forming while it was hot, and where there is Si they also hinder any O from bonding to C or H. The density is an input. So fast a quench leaves far more dangling bonds than a real film has, and the composition may really crystallise or unmix. VASP then calculated the cells in r²SCAN+rVV10 at one k-point, without spin. A cell counts as relaxed if no force is over 0.15 eV/Å. A learned potential proposes how the ions follow a strain or a field, and directions in which it slides are pinned. That can leave one cell's modulus a fifth too high. The moduli are Voigt's averages, an upper bound. Neighbours are counted within 0.4 Å of the sum of their covalent radii but not across four-membered rings, and their means are over the atoms other than hydrogen. The mean bond length averages each kind of bond's median, and leaves out bonds to hydrogen. The formation energy is from the elements' crystals and molecules, whose runs had their own cutoff and k-meshes, with no correction. The electrons' responses are plain r²SCAN's. The spectrum is of independent electrons on a finer mesh, with the empty bands raised by HSE06's shift. The index is at 633 nm, from ε∞ in a finite field, with that spectrum's dispersion. A defect's absorption can pull a cell's index below √ε∞.", "check_against_measurements": {"summary": "Against measurements on deposited films, at their measured densities, this method's mean error, and its root-mean-square error in a change, were: Young's modulus 15% high and 31% (9 cases, and 4 with no value); index 31% high and 76% (10 cases, and 7 with no value); dielectric constant κ 4% low and 23% (13 cases, and 1 with no value). Over amorphous materials of all sorts, they were 1% high and 2% for 50 bond lengths, and 1% high and 13% for 53 coordination numbers. The index did no better than predicting no change. No formation energy or thermal conductivity was compared.", "properties": {"Young's modulus": {"bar": "missed, with an error in a change of 31%, against a bar of 22% and 143% for predicting no change", "least_change_taken_as_resolved": "37%"}, "dielectric constant κ": {"bar": "missed, with an error in a change of 23%, against a bar of 15% and 40% for predicting no change", "least_change_taken_as_resolved": "27%"}, "mean bond length": {"bar": "missed, with an error in a change of 2.7% among films, against a bar of 2% and 22% for predicting no change", "least_change_taken_as_resolved": "4%"}, "mean coordination number": {"bar": "missed, with an error in a change of 13% (15% among films), against a bar of 10% and 69% for predicting no change", "least_change_taken_as_resolved": "17%"}}, "failed": {"refractive index": "an error in a change of 76%, against a bar of 3.5% and 18% for predicting no change"}}, "atoms_in_the_cell": {"C": 53, "H": 30, "N": 14, "Si": 23}, "density_g_per_cm3": 2.73, "youngs_modulus_gpa": 265.781, "mean_coordination": 3.622, "mean_bond_length_angstrom": 1.675, "formation_energy_ev_per_atom": 0.007, "pressure_gpa": 13.726, "bulk_modulus_gpa": 194.903, "shear_modulus_gpa": 104.414, "hse06_gap_between_levels_at_gamma_ev": 0.308, "failures": ["It gave no response to a field. Its gap in r²SCAN is under 0.25 eV, which is too narrow for a finite field."], "structure_from_the_learned_potential": {"cubic_cell_side_angstrom": 9.718, "positions_angstrom": {"C": [[0.925, 6.15, 7.336], [2.259, 2.605, 4.267], [9.704, 0.505, 6.911], [7.982, 3.973, 4.126], [9.226, 8.246, 5.373], [5.135, 2.087, 5.848], [0.424, 1.738, 7.294], [1.603, 7.229, 0.791], [0.859, 4.677, 7.847], [6.471, 0.387, 1.597], [3.576, 9.306, 6.53], [8.55, 5.565, 5.575], [5.203, 9.361, 1.142], [3.963, 5.214, 0.783], [7.97, 5.605, 9.332], [7.772, 0.624, 4.247], [7.753, 9.259, 1.72], [0.694, 0.764, 4.694], [8.624, 9.631, 7.616], [9.124, 4.673, 3.468], [8.266, 1.879, 8.869], [6.353, 2.77, 6.441], [9.673, 5.483, 4.588], [2.244, 6.99, 7.407], [7.776, 0.793, 8.314], [9.602, 2.438, 8.47], [2.578, 4.425, 5.936], [3.398, 0.39, 7.782], [6.703, 5.98, 0.032], [6.421, 0.322, 8.204], [0.656, 5.99, 0.411], [2.719, 3.895, 4.64], [9.098, 1.45, 4.093], [1.52, 1.922, 5.198], [9.096, 0.267, 1.46], [9.53, 6.934, 7.97], [5.404, 8.094, 0.432], [8.763, 7.785, 0.222], [0.463, 9.418, 5.785], [7.693, 8.054, 0.955], [4.601, 8.049, 9.068], [9.224, 3.905, 7.941], [1.687, 3.795, 6.817], [6.469, 7.163, 0.916], [7.641, 4.59, 5.299], [1.259, 2.493, 6.457], [9.119, 6.504, 9.368], [2.989, 4.907, 3.584], [1.279, 4.809, 9.346], [4.256, 0.408, 0.345], [8.145, 4.353, 8.824], [6.441, 4.254, 6.083], [3.708, 9.268, 9.027]], "H": [[1.244, 0.282, 3.903], [8.047, 8.974, 6.988], [9.107, 0.58, 0.411], [6.44, 4.86, 6.986], [4.645, 7.247, 8.354], [6.66, 1.135, 0.839], [7.572, 0.589, 5.317], [0.3, 5.605, 1.359], [8.952, 2.334, 4.707], [6.294, 2.688, 7.515], [6.149, 0.459, 7.157], [0.164, 4.057, 2.983], [8.846, 3.733, 6.934], [2.043, 5.03, 3.025], [2.356, 6.845, 1.475], [2.41, 0.83, 7.874], [7.281, 2.284, 6.15], [5.865, 2.515, 3.303], [6.41, 8.978, 8.38], [4.272, 2.377, 6.454], [0.776, 6.058, 6.275], [5.694, 0.833, 8.799], [4.875, 2.56, 4.902], [4.051, 1.254, 7.794], [8.752, 5.329, 2.659], [4.137, 8.437, 6.881], [6.875, 7.306, 6.603], [0.745, 4.878, 5.031], [3.818, 6.279, 0.863], [5.565, 4.537, 5.505]], "N": [[6.809, 7.452, 3.883], [2.147, 7.53, 4.596], [4.574, 6.58, 5.504], [5.625, 3.15, 9.672], [3.889, 2.625, 2.04], [2.375, 0.007, 2.32], [4.286, 4.988, 7.996], [5.723, 4.887, 2.778], [1.044, 2.448, 1.683], [2.865, 2.805, 9.23], [9.645, 7.889, 2.904], [4.751, 0.327, 3.757], [7.871, 2.951, 1.695], [4.278, 7.37, 2.874]], "Si": [[1.211, 2.979, 0.06], [2.229, 8.047, 8.987], [2.428, 1.838, 2.572], [9.211, 1.904, 2.255], [0.848, 8.744, 1.771], [4.901, 0.235, 5.469], [5.879, 7.741, 5.328], [2.082, 8.385, 6.088], [3.473, 6.592, 4.148], [4.125, 4.331, 2.298], [8.473, 7.061, 6.516], [7.333, 3.073, 0.052], [6.244, 1.01, 3.278], [5.351, 4.876, 9.369], [6.867, 3.641, 2.872], [4.206, 2.215, 0.39], [8.176, 8.574, 3.644], [3.026, 4.535, 9.151], [3.572, 5.82, 6.718], [0.037, 8.658, 8.703], [0.512, 7.183, 4.291], [5.894, 6.651, 2.649], [3.977, 9.06, 2.576]]}}, "structure_relaxed_by_dft": {"cubic_cell_side_angstrom": 9.718, "positions_angstrom": {"C": [[0.918, 6.136, 7.344], [2.269, 2.608, 4.265], [9.685, 0.531, 6.897], [7.991, 3.916, 4.165], [9.235, 8.251, 5.38], [5.153, 2.078, 5.822], [0.403, 1.744, 7.279], [1.626, 7.203, 0.809], [0.865, 4.667, 7.853], [6.48, 0.385, 1.579], [3.583, 9.296, 6.527], [8.512, 5.587, 5.564], [5.217, 9.366, 1.134], [3.986, 5.201, 0.782], [7.972, 5.615, 9.343], [7.788, 0.636, 4.256], [7.757, 9.256, 1.72], [0.717, 0.746, 4.695], [8.643, 9.621, 7.645], [9.084, 4.695, 3.443], [8.262, 1.882, 8.863], [6.347, 2.76, 6.458], [9.662, 5.467, 4.574], [2.223, 6.996, 7.41], [7.773, 0.791, 8.319], [9.594, 2.447, 8.462], [2.578, 4.428, 5.931], [3.391, 0.394, 7.778], [6.706, 6.008, 0.015], [6.408, 0.348, 8.191], [0.671, 5.97, 0.432], [2.725, 3.903, 4.637], [9.127, 1.436, 4.111], [1.547, 1.915, 5.204], [9.09, 0.281, 1.443], [9.525, 6.91, 8.003], [5.406, 8.098, 0.441], [8.796, 7.763, 0.291], [0.457, 9.424, 5.782], [7.684, 8.056, 0.95], [4.612, 8.044, 9.07], [9.229, 3.901, 7.933], [1.704, 3.785, 6.824], [6.47, 7.175, 0.915], [7.629, 4.58, 5.309], [1.277, 2.491, 6.458], [9.142, 6.488, 9.411], [2.996, 4.911, 3.579], [1.285, 4.807, 9.341], [4.263, 0.407, 0.333], [8.161, 4.365, 8.836], [6.429, 4.244, 6.097], [3.722, 9.269, 9.017]], "H": [[1.273, 0.258, 3.907], [8.052, 8.972, 7.004], [9.123, 0.601, 0.392], [6.423, 4.865, 6.993], [4.618, 7.211, 8.388], [6.678, 1.109, 0.805], [7.552, 0.584, 5.323], [0.327, 5.574, 1.388], [8.981, 2.342, 4.702], [6.259, 2.676, 7.532], [6.2, 0.353, 7.115], [0.129, 4.102, 2.936], [8.846, 3.749, 6.919], [2.047, 5.056, 3.026], [2.398, 6.847, 1.487], [2.388, 0.796, 7.881], [7.288, 2.278, 6.187], [5.813, 2.536, 3.259], [6.324, 9.029, 8.478], [4.257, 2.359, 6.393], [0.754, 6.036, 6.285], [5.679, 0.965, 8.68], [4.938, 2.534, 4.851], [4.032, 1.271, 7.774], [8.667, 5.367, 2.661], [4.149, 8.426, 6.87], [6.833, 7.376, 6.661], [0.7, 4.825, 5.016], [3.856, 6.269, 0.846], [5.548, 4.514, 5.512]], "N": [[6.805, 7.466, 3.896], [2.15, 7.542, 4.597], [4.578, 6.598, 5.506], [5.634, 3.152, 9.67], [3.895, 2.623, 2.045], [2.378, 0.011, 2.284], [4.274, 4.988, 7.986], [5.74, 4.898, 2.793], [1.045, 2.449, 1.679], [2.873, 2.805, 9.245], [9.657, 7.913, 2.917], [4.769, 0.329, 3.747], [7.851, 2.924, 1.713], [4.277, 7.372, 2.865]], "Si": [[1.21, 2.962, 0.048], [2.203, 8.044, 9.0], [2.426, 1.84, 2.563], [9.213, 1.906, 2.268], [0.813, 8.723, 1.724], [4.899, 0.226, 5.458], [5.906, 7.732, 5.352], [2.068, 8.387, 6.101], [3.471, 6.598, 4.141], [4.143, 4.334, 2.305], [8.494, 7.058, 6.513], [7.347, 3.087, 0.05], [6.268, 1.036, 3.26], [5.373, 4.883, 9.352], [6.881, 3.65, 2.901], [4.216, 2.222, 0.393], [8.188, 8.582, 3.637], [3.031, 4.536, 9.161], [3.562, 5.836, 6.718], [9.715, 8.633, 8.738], [0.51, 7.172, 4.285], [5.897, 6.66, 2.656], [3.975, 9.06, 2.572]]}}, "run_times": ["melt and quenches on learned NEPs in LAMMPS, and an anneal on PET-MAD-S 1.6, 6 runs (120 to 125 atoms): 10,136 to 10,728 s each on 4 vCPUs (AMD EPYC).", "r²SCAN+rVV10 relaxation in VASP, 6 runs (120 to 125 atoms): 452 to 1,100 s each on 16 vCPUs (AMD EPYC).", "r²SCAN response to a field in VASP, 2 runs (120 to 123 atoms): 921 to 1,303 s each on 16 vCPUs (AMD EPYC).", "r²SCAN+rVV10 force constants in VASP, 2 runs (120 to 123 atoms): 415 to 861 s each on 16 vCPUs (AMD EPYC, Intel Xeon).", "r²SCAN+rVV10 elastic constants in VASP, 6 runs (120 to 125 atoms): 557 to 1,098 s each on 16 vCPUs (AMD EPYC).", "HSE06 levels in VASP, 4 runs (120 to 123 atoms): 77 to 483 s each on 16 vCPUs (AMD EPYC).", "r²SCAN optical spectrum in VASP, 4 runs (120 to 123 atoms): 313 to 493 s each on 16 vCPUs (AMD EPYC).", "r²SCAN response to a field in VASP, with no result, 2 runs: 55 to 3,721 s each on 16 vCPUs (AMD EPYC)."]}